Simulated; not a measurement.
{"title": "First ligand exchange, on hydroxylated bixbyite Y₂O₃(111), with 3.1 bridging OH per nm²: TiCl₄ binds at O–H and loses Cl as HCl", "sort": "first ligand exchange", "process": "Steps of this sort occur in a precursor's half-cycle of atomic layer deposition. These molecules and this surface are one of many combinations that were calculated for comparison, and need not be a working process.", "equation": "O–H* + TiCl₄ → O–TiCl₃* + HCl", "notation": "A star marks what is bound to the surface.", "surface": "hydroxylated bixbyite Y₂O₃(111), with 3.1 bridging OH per nm²", "molecules": ["TiCl₄, titanium tetrachloride", "HCl, hydrogen chloride"], "series": [{"series": "on several surfaces: TiCl₄ binds at X–H and loses Cl as HCl", "what_changes": "the surface", "here": "hydroxylated bixbyite Y₂O₃(111), with 3.1 bridging OH per nm²"}, {"series": "on hydroxylated bixbyite Y₂O₃(111), with 3.1 bridging OH per nm²: MCl₄ binds at O–H and loses Cl as HCl", "what_changes": "the central atom M", "here": "Ti"}, {"series": "on hydroxylated bixbyite Y₂O₃(111), with 3.1 bridging OH per nm²: TiL₄ binds at O–H and loses L as HL", "what_changes": "the ligand L", "here": "Cl"}], "method": {"slab": "The slab was cut from the bulk crystal, with 3 trilayers, of which the lowest is held. Water was split on it, at places that were sought with the learned potential PET-MAD and ranked in r²SCAN+rVV10. Its back has the same ending, which is held too. The cell has r²SCAN+rVV10's own lattice constants. For this record DFT relaxed all but the 49 held atoms of the slab's 138 (Y₄₈H₁₂O₇₈), in a periodic cell of 14.97 by 14.97 Å at 120° (1.94 nm²) that is 27.5 Å high.", "dft": "Plane-wave PAW DFT in our DFT code, with a cutoff of 540 eV (around which the plane waves fade out), the Γ point alone, Gaussian smearing of 0.01 eV and a dipole correction. Each gas is one molecule in a box, at the same cutoff. Structures were converged on r²SCAN+rVV10's own forces, to 0.03 eV/Å unless a doubt says otherwise, by our optimiser, in which a learned potential only chooses the next point. Each energy is then a single point with a search for lower electronic states, magnetic ones included. The values in HSE06-D3(BJ), rev-vdW-DF2, RPBE and ωB97M-V are such single points on r²SCAN+rVV10's structures, and not those methods' own minima or saddles. RPBE has no dispersion term, so can put a state that dispersion binds, as it does a large adsorbed molecule, far too high.", "search": "Paths were searched with the potential PET-MAD (PET-MAD-S 1.6, learned from r²SCAN without spin), with D3(BJ) added. From 16 choices of reacting atoms it relaxed 203 poses with the bonds half made, tried to climb from 28 of them to saddles, and drove the bonds from 20 other starts, and found 7 paths, repeats included. The choices were of these sorts: at an OH bonded to three Y, with that group's own hydrogen; at an OH bonded to three Y, with the proton of a neighbour, an OH bonded to three Y; at an O atom bonded to four Y, with the proton of a neighbour, an OH bonded to three Y; at an OH bonded to three Y, with that group's own hydrogen, from a start that also touches an O atom bonded to four Y; at an OH bonded to three Y, with that group's own hydrogen, from a start that also touches an OH bonded to three Y; at an OH bonded to three Y, with that group's own hydrogen, from a start that also touches an O atom bonded to three Y. A second learned potential made 140 further searches for saddles and relaxed 200 poses of the adsorbed gas. 5 of the lowest paths were then tried in DFT. The record gives one that runs downhill from the gas if there is one, and otherwise the lowest, preferring those without side reactions. Each saddle has a negative curvature in DFT, and was followed down on both sides. A lower path, or another reaction altogether, may exist. Any barrier between the gas and the path's start wasn't searched for in DFT.", "zero_point_terms": "They are harmonic, from the vibrations of 10 atoms at and around the reacting bonds, with all the others held. Each is for r²SCAN+rVV10's own states, and needn't suit a method whose value is between others.", "warnings": "The optimiser's points go through the program's interface for dynamics, which can warn of a trajectory's energy whenever the search jumps to an unrelated structure. A real change of electronic state at a given structure shows against its single point, and is then listed as a doubt."}, "known_errors": ["This sort of step missed our check against measurements. Against 4 measured apparent activation energies, of silanes with silica's OH and of water with Al–CH₃, with zero-point terms added, r²SCAN+rVV10 was off by 0.27 eV on average (31% of their mean size), and too low in 2. On the same structures the error was 0.26 eV (30%) in HSE06-D3(BJ), 0.28 eV (33%) in rev-vdW-DF2, 0.48 eV (56%) in RPBE. Of 5 differences over 0.3 eV between those cases, r²SCAN+rVV10 had the right sign in 3, and was off by 0.45 eV (55%) on average. One reference was measured in supercritical CO₂, and one is our slope through two measured rates. No barrier of a metal precursor, or on a nitride, was checked. As a rough test of energies, one molecule's ligand exchanges in r²SCAN+rVV10 released this share of a whole cycle's measured heat, which includes the film's condensation: 72% for Al₂O₃.", "In 97 random steps of this kind, searched with one potential, a second search with twice the tries found a path more than 0.1 eV lower, or one with no barrier, in 16, where barriers averaged 0.9 eV. Three slower ones hadn't ended, and neither search can find a mechanism that wasn't among its routes.", "On our structures, mostly of non-metals, VASP's single points repeated 133 of r²SCAN+rVV10's barriers to 0.008 eV on average (1% of their mean size), and 159 reaction energies to 0.012 eV (1%). A finer k-mesh moved such values by under 0.01 eV on average (under 1%), and by 0.17 eV at most.", "Energies are electronic ones, extrapolated to no smearing, with no zero-point, thermal or entropy terms and no spin–orbit coupling. They hold for this slab and coverage, and the slab's size wasn't varied for this case."], "doubts": ["Some of these results are doubtful; see the notes after them."], "reacting_bonds": {"site_and_mechanism": "at an OH bonded to three Y, with that group's own hydrogen", "bonds_to_form": ["H138–Cl141", "Ti139–O132"], "bonds_to_break": ["O132–H138"], "bonds_free_to_break_or_stay": ["Ti139–Cl141"]}, "outcome": "One saddle was found on the path. The path's largest rise is from the adsorbed complex to the products apart.", "values": [{"quantity": "barrier", "definition": "The energy of the saddle less that of the adsorbed complex. The path itself starts 0.12 eV above the latter, and no barrier between those two was calculated.", "eV": {"r²SCAN+rVV10": 0.95, "HSE06-D3(BJ)": 0.96, "rev-vdW-DF2": 0.95, "RPBE": 1.06, "ωB97M-V": 1.08}, "agreement": "The slab's 4 methods with dispersion span 0.13 eV, or 14% of r²SCAN+rVV10's value.", "zero_point_term_to_add_eV": {"r²SCAN+rVV10": -0.12}}, {"quantity": "saddle's energy from the gas", "definition": "The energy of the saddle less that of the reactants apart. It's negative where the saddle lies below the gas's level.", "eV": {"r²SCAN+rVV10": -2.37, "HSE06-D3(BJ)": -2.73, "rev-vdW-DF2": -1.92, "RPBE": -0.5, "ωB97M-V": -2.37}, "agreement": "The slab's 4 methods with dispersion agree on the sign, and span 0.81 eV, or 34% of r²SCAN+rVV10's value. RPBE, without dispersion, has the same sign as r²SCAN+rVV10.", "zero_point_term_to_add_eV": {"r²SCAN+rVV10": -0.08}}, {"quantity": "reverse barrier", "definition": "The energy of the saddle less that of the path's end.", "eV": {"r²SCAN+rVV10": 0.01, "HSE06-D3(BJ)": 0.03, "rev-vdW-DF2": 0.03, "RPBE": 0.06, "ωB97M-V": 0.09}, "agreement": "The slab's 4 methods with dispersion span 0.08 eV.", "zero_point_term_to_add_eV": {"r²SCAN+rVV10": -0.04}}, {"quantity": "largest rise, with further reactions", "definition": "Each method's own largest rise from one state to a later one, between the reactants and the products, among the states that it calculated. In r²SCAN+rVV10 it's from the adsorbed complex to the products apart. It isn't that of the equation as written, since other bonds have changed too (in the surface after the step, O101–Ti139 and Y102–Cl143 formed, and Ti139–Cl143 parted).", "eV": {"r²SCAN+rVV10": 1.32, "HSE06-D3(BJ)": 1.28, "rev-vdW-DF2": 1.23, "RPBE": 1.06, "ωB97M-V": 1.27}, "agreement": "The slab's 4 methods with dispersion span 0.09 eV, or 7% of r²SCAN+rVV10's value.", "zero_point_term_to_add_eV": {"r²SCAN+rVV10": -0.12}}, {"quantity": "adsorption energy", "definition": "The energy of the adsorbed complex less that of the reactants apart. It's negative where the gas binds, before it reacts. Places near the reacting sites were searched, and DFT also began from the lowest pose of a separate search over the whole face.", "eV": {"r²SCAN+rVV10": -3.32, "HSE06-D3(BJ)": -3.69, "rev-vdW-DF2": -2.87, "RPBE": -1.55, "ωB97M-V": -3.45}, "agreement": "The slab's 4 methods with dispersion agree on the sign, and span 0.82 eV, or 25% of r²SCAN+rVV10's value. RPBE, without dispersion, has the same sign as r²SCAN+rVV10.", "zero_point_term_to_add_eV": {"r²SCAN+rVV10": 0.05}}, {"quantity": "reaction energy, with further reactions", "definition": "The energy of the products apart less that of the reactants apart. It's negative where the step releases energy. The surface after was relaxed from this path's end, and may not be in its lowest form. It isn't that of the equation as written, since other bonds have changed too (in the surface after the step, O101–Ti139 and Y102–Cl143 formed, and Ti139–Cl143 parted).", "eV": {"r²SCAN+rVV10": -2.01, "HSE06-D3(BJ)": -2.41, "rev-vdW-DF2": -1.64, "RPBE": -0.55, "ωB97M-V": -2.18}, "agreement": "The slab's 4 methods with dispersion agree on the sign, and span 0.77 eV, or 38% of r²SCAN+rVV10's value. RPBE, without dispersion, has the same sign as r²SCAN+rVV10.", "zero_point_term_to_add_eV": {"r²SCAN+rVV10": -0.08}}, {"quantity": "reaction energy to the lowest product found", "definition": "The same equation's energy, to the lowest product of a separate search over sites and conformers, which a learned potential proposed and DFT relaxed. No path to that product was calculated. This case's series take this value. Its route or site, before it relaxed: at an O atom bonded to four Y, with the proton of a neighbour, an OH bonded to three Y. In it O99 is bonded to Ti139, Y103, Y110 and Y102; O131 is bonded to Ti139 and Y103; Ti139 is bonded to O131, O99, Cl143, Cl141 and Cl142.", "eV": {"r²SCAN+rVV10": -1.97, "HSE06-D3(BJ)": -2.42, "rev-vdW-DF2": -1.65, "RPBE": -0.77, "ωB97M-V": -2.14}, "agreement": "The slab's 4 methods with dispersion agree on the sign, and span 0.77 eV, or 39% of r²SCAN+rVV10's value. RPBE, without dispersion, has the same sign as r²SCAN+rVV10."}, {"quantity": "reaction energy before anything leaves", "definition": "The energy of the path's end less that of the reactants apart.", "eV": {"r²SCAN+rVV10": -2.38, "HSE06-D3(BJ)": -2.76, "rev-vdW-DF2": -1.95, "RPBE": -0.56, "ωB97M-V": -2.46}, "agreement": "The slab's 4 methods with dispersion agree on the sign, and span 0.81 eV, or 34% of r²SCAN+rVV10's value. RPBE, without dispersion, has the same sign as r²SCAN+rVV10.", "zero_point_term_to_add_eV": {"r²SCAN+rVV10": -0.04}}, {"quantity": "desorption energy of what leaves, with further reactions", "definition": "The energy of the products apart less that of the path's end. It includes the surface's relaxation afterwards, and no barrier to it was searched for. It isn't that of the equation as written, since other bonds have changed too (in the surface after the step, O101–Ti139 and Y102–Cl143 formed, and Ti139–Cl143 parted).", "eV": {"r²SCAN+rVV10": 0.38, "HSE06-D3(BJ)": 0.35, "rev-vdW-DF2": 0.31, "RPBE": 0.01, "ωB97M-V": 0.28}, "agreement": "The slab's 4 methods with dispersion agree on the sign, and span 0.10 eV, or 26% of r²SCAN+rVV10's value.", "zero_point_term_to_add_eV": {"r²SCAN+rVV10": -0.04}}], "rate_constants": {"about": "log₁₀ of rates in s⁻¹ over one saddle at one site, by harmonic transition-state theory. Each takes its method's energies, and r²SCAN+rVV10's quantum vibrations of the atoms that the zero-point terms cover, with those under 50 cm⁻¹ raised to that. The spread is that of the methods with dispersion. It isn't the whole error, since tunnelling, other paths, anharmonic motion and the other atoms' entropy are left out. None is given where a barrier is too low for the theory, or from a molecule that the method binds by under 3kT. They haven't been checked against measurements, and aren't rates of growth or etching.", "tables": [{"of": "From the adsorbed complex over the saddle. The molecule can desorb instead, so this doesn't rank gases by how readily they react. The products lie above this saddle, so the whole step can be far slower.", "rates": [{"celsius": 100, "log10_per_second": {"r²SCAN+rVV10": 1.3, "HSE06-D3(BJ)": 1.2, "rev-vdW-DF2": 1.3, "RPBE": -0.1, "ωB97M-V": -0.5}, "spread_in_decades": 1.8}, {"celsius": 200, "log10_per_second": {"r²SCAN+rVV10": 3.7, "HSE06-D3(BJ)": 3.6, "rev-vdW-DF2": 3.7, "RPBE": 2.5, "ωB97M-V": 2.2}, "spread_in_decades": 1.5}, {"celsius": 300, "log10_per_second": {"r²SCAN+rVV10": 5.2, "HSE06-D3(BJ)": 5.1, "rev-vdW-DF2": 5.2, "RPBE": 4.3, "ωB97M-V": 4.0}, "spread_in_decades": 1.2}, {"celsius": 400, "log10_per_second": {"r²SCAN+rVV10": 6.3, "HSE06-D3(BJ)": 6.2, "rev-vdW-DF2": 6.3, "RPBE": 5.5, "ωB97M-V": 5.3}, "spread_in_decades": 1.0}]}, {"of": "Backwards from the path's end over the saddle. The molecule can desorb instead, so this doesn't rank gases by how readily they react.", "rates": [{"celsius": 100, "log10_per_second": {"r²SCAN+rVV10": null, "HSE06-D3(BJ)": null, "rev-vdW-DF2": null, "RPBE": null, "ωB97M-V": 11.5}}, {"celsius": 200, "log10_per_second": {"r²SCAN+rVV10": null, "HSE06-D3(BJ)": null, "rev-vdW-DF2": null, "RPBE": null, "ωB97M-V": 11.6}}, {"celsius": 300, "log10_per_second": {"r²SCAN+rVV10": null, "HSE06-D3(BJ)": null, "rev-vdW-DF2": null, "RPBE": null, "ωB97M-V": 11.7}}, {"celsius": 400, "log10_per_second": {"r²SCAN+rVV10": null, "HSE06-D3(BJ)": null, "rev-vdW-DF2": null, "RPBE": null, "ωB97M-V": 11.8}}]}]}, "states": {"about": "All of these are r²SCAN+rVV10's, unless a key names another method. An atom's number is its place in the cell, and a bonded neighbour is any atom within about 1.3 times the sum of the covalent radii, which at a saddle can be a mere contact. Energies count from the surface before the step, with any arriving gas far away. An imaginary wavenumber is from DFT's curvature along a direction that the optimiser's model gave, so its size is a lower limit. Stiff vibrations are the harmonic ones above 1300 cm⁻¹, of the atoms around the reacting bonds alone. A slab's gap and edges are those of the whole thin slab at its k-points, surface states and underside included, so they aren't the material's own. Where a molecule has no bound empty level, its LUMO is a state of its box. The dipole is the whole cell's, and is positive where its positive end is on top.", "in_order": [{"state": "the surface before the step", "is": "a minimum", "lengths_Å": {"O132–H138": 0.96}, "stiff_vibrations_per_cm": [3836], "bonded_neighbours_Å": {"O132": "H138 0.96, Y116 2.41, Y111 2.50, Y102 2.79", "H138": "O132 0.96"}, "bader_charges_e": {"O132": -1.35, "H138": 0.54}, "gap_eV": {"r²SCAN+rVV10": 3.87, "HSE06-D3(BJ)": 4.67}, "band_edges_from_the_vacuum_eV": {"r²SCAN+rVV10": {"highest_filled": -5.13, "lowest_empty": -1.26}, "HSE06-D3(BJ)": {"highest_filled": -5.8, "lowest_empty": -1.14}}, "dipole_e_Å": 0.03}, {"state": "the arriving gas", "is": "a molecule of TiCl₄", "lengths_Å": {"Ti139–Cl141": 2.17}, "bonded_neighbours_Å": {"Ti139": "Cl143 2.17, Cl140 2.17, Cl141 2.17, Cl142 2.17", "Cl141": "Ti139 2.17"}, "bader_charges_e": {"Ti139": 2.03, "Cl141": -0.51}, "homo_lumo_gap_eV": {"r²SCAN+rVV10": 4.07, "HSE06-D3(BJ)": 5.11}}, {"state": "the adsorbed complex", "is": "a minimum off the path, the lowest that was found with the gas whole and none of the step's bonds parted, which may lie at another site", "energy_eV": -3.32, "lengths_Å": {"Ti139–Cl141": 2.49, "Ti139–O123": 1.74, "Cl141–Y102": 2.86}, "stiff_vibrations_per_cm": [3775], "bonded_neighbours_Å": {"Y102": "O101 2.13, O95 2.25, O99 2.27, O79 2.30, O123 2.58, O132 2.71, Cl141 2.86", "O123": "Ti139 1.74, Y107 2.41, Y102 2.58, Y110 2.64", "Ti139": "O123 1.74, Cl140 2.26, Cl142 2.30, Cl143 2.32, Cl141 2.49", "Cl141": "Ti139 2.49, Y102 2.86"}, "bader_charges_e": {"Y102": 2.21, "O123": -1.21, "Ti139": 2.11, "Cl141": -0.73, "sum over the atoms from the gas": -0.52}, "gap_eV": {"r²SCAN+rVV10": 2.14, "HSE06-D3(BJ)": 3.34}, "dipole_e_Å": -1.07, "other_bonds_since_the_reactants": "Y102–Cl141, Y110–Cl142 and O123–Ti139 formed"}, {"state": "the path's start", "is": "a minimum", "energy_eV": -3.2, "lengths_Å": {"H138–Cl141": 2.83, "Ti139–O132": 1.89, "O132–H138": 0.96, "Ti139–Cl141": 2.3}, "stiff_vibrations_per_cm": [3840], "bonded_neighbours_Å": {"O132": "H138 0.96, Ti139 1.89, Y111 2.34", "H138": "O132 0.96", "Ti139": "O101 1.84, O132 1.89, Cl141 2.30, Cl140 2.35, Cl143 2.50, Cl142 2.55", "Cl141": "Ti139 2.30"}, "bader_charges_e": {"O132": -1.22, "H138": 0.61, "Ti139": 2.2, "Cl141": -0.63, "sum over the atoms from the gas": -0.59}, "gap_eV": {"r²SCAN+rVV10": 2.47, "HSE06-D3(BJ)": 3.71}, "dipole_e_Å": -1.35, "other_bonds_since_the_reactants": "O101–Ti139, Y102–Cl142, Y102–Cl143, Y104–Cl140 and Y116–Cl142 formed, and Y76–O101, Y102–O132 and Y116–O132 parted"}, {"state": "the saddle", "is": "a saddle", "energy_eV": -2.37, "lengths_Å": {"H138–Cl141": 1.42, "Ti139–O132": 1.75, "O132–H138": 1.43, "Ti139–Cl141": 2.84}, "angles_deg": {"O132–H138–Cl141": 152, "Ti139–Cl141–H138": 50, "H138–O132–Ti139": 88, "Cl141–Ti139–O132": 69}, "imaginary_wavenumber_per_cm": 257, "stiff_vibrations_per_cm": [1478], "bonded_neighbours_Å": {"O132": "Ti139 1.75, Y111 2.31", "H138": "Cl141 1.42", "Ti139": "O132 1.75, O101 1.79, Cl140 2.35, Cl142 2.48, Cl143 2.52, Cl141 2.84", "Cl141": "H138 1.42, Ti139 2.84"}, "bader_charges_e": {"O132": -1.1, "H138": 0.47, "Ti139": 2.14, "Cl141": -0.54}, "gap_eV": {"r²SCAN+rVV10": 2.95, "HSE06-D3(BJ)": 4.21}, "dipole_e_Å": -1.37, "other_bonds_since_the_reactants": "O101–Ti139, Y102–Cl142, Y102–Cl143, Y104–Cl140 and Y116–Cl142 formed, and Y76–O101, Y102–O132 and Y116–O132 parted"}, {"state": "the path's end", "is": "a minimum", "energy_eV": -2.38, "lengths_Å": {"H138–Cl141": 1.33, "Ti139–O132": 1.72, "O132–H138": 1.7, "Ti139–Cl141": 3.0}, "stiff_vibrations_per_cm": [2281], "bonded_neighbours_Å": {"O132": "Ti139 1.72, Y111 2.30", "H138": "Cl141 1.33", "Ti139": "O132 1.72, O101 1.80, Cl140 2.35, Cl142 2.47, Cl143 2.55", "Cl141": "H138 1.33"}, "bader_charges_e": {"O132": -1.08, "H138": 0.4, "Ti139": 2.12, "Cl141": -0.44}, "gap_eV": {"r²SCAN+rVV10": 3.04, "HSE06-D3(BJ)": 4.32}, "dipole_e_Å": -1.21, "other_bonds_since_the_reactants": "O101–Ti139, Y102–Cl142, Y102–Cl143, Y104–Cl140 and Y116–Cl142 formed, and Y76–O101, Y102–O132 and Y116–O132 parted"}, {"state": "the surface after the step", "is": "a minimum", "lengths_Å": {"Ti139–O132": 1.68}, "bonded_neighbours_Å": {"O132": "Ti139 1.68, Y111 2.28", "Ti139": "O132 1.68, O101 1.80, Cl140 2.35, Cl142 2.44, Cl143 2.61"}, "bader_charges_e": {"O132": -1.04, "Ti139": 2.1}, "gap_eV": {"r²SCAN+rVV10": 3.22, "HSE06-D3(BJ)": 4.5}, "band_edges_from_the_vacuum_eV": {"r²SCAN+rVV10": {"highest_filled": -6.05, "lowest_empty": -2.83}, "HSE06-D3(BJ)": {"highest_filled": -6.73, "lowest_empty": -2.23}}, "dipole_e_Å": -0.98, "other_bonds_since_the_reactants": "O101–Ti139, Y102–Cl142, Y102–Cl143, Y104–Cl140 and Y116–Cl142 formed, and Y76–O101, Y102–O132, Y116–O132 and Ti139–Cl143 parted"}, {"state": "the leaving gas", "is": "a molecule of HCl", "lengths_Å": {"H138–Cl141": 1.28}, "stiff_vibrations_per_cm": [2971], "bonded_neighbours_Å": {"H138": "Cl141 1.28", "Cl141": "H138 1.28"}, "bader_charges_e": {"H138": 0.29, "Cl141": -0.29}, "homo_lumo_gap_eV": {"r²SCAN+rVV10": 7.77, "HSE06-D3(BJ)": 8.29}}]}, "structures": {"about": "Positions in Å of the reacting groups and the atoms that hold them, with the vacuum along +z. The slab is periodic in its plane, so two bonded atoms may be printed a cell apart. The minima and saddles are r²SCAN+rVV10's.", "the path's start": "O101 -1.98 7.89 14.94; Y102 -1.85 10.17 14.27; Y104 -0.07 6.08 14.36; Y111 -3.85 6.31 14.47; Y116 -5.83 9.80 14.55; O132 -3.54 6.77 16.74; H138 -3.94 6.56 17.59; Ti139 -2.04 7.93 16.78; Cl140 -0.44 6.26 17.16; Cl141 -2.26 8.31 19.04; Cl142 -3.73 9.83 16.53; Cl143 -0.21 9.62 16.60", "the saddle": "O101 -1.95 7.90 14.77; Y102 -1.85 10.22 14.24; Y104 -0.06 6.08 14.35; Y111 -3.87 6.27 14.48; Y116 -5.84 9.79 14.56; O132 -3.53 6.88 16.68; H138 -3.51 7.11 18.09; Ti139 -2.13 7.92 16.55; Cl140 -0.42 6.42 17.16; Cl141 -2.97 7.71 19.25; Cl142 -3.69 9.85 16.55; Cl143 -0.38 9.73 16.69", "the path's end": "O101 -1.95 7.90 14.74; Y102 -1.84 10.22 14.23; Y104 -0.07 6.08 14.34; Y111 -3.87 6.27 14.48; Y116 -5.83 9.79 14.56; O132 -3.52 6.90 16.66; H138 -3.54 7.15 18.35; Ti139 -2.14 7.91 16.52; Cl140 -0.45 6.42 17.18; Cl141 -2.98 7.75 19.39; Cl142 -3.67 9.86 16.56; Cl143 -0.35 9.72 16.66"}, "notes_on_the_results": {"doubts": ["Off the path, the search met a minimum at -3.77 eV in r²SCAN+rVV10, in which bonds have already changed (O132–H138 parted). So there may be an easier way, and no value counts from it.", "By the surface after the step, O101–Ti139 and Y102–Cl143 formed, and Ti139–Cl143 parted too. The equation doesn't show that, and the energies include it."]}, "run_times": ["search for the step's paths with the learned potential PET-MAD and D3(BJ) (143 atoms): 7,569 s on 16 vCPUs (AMD EPYC).", "first guesses at the step's saddles with the learned potential PET-MAD and D3(BJ) (143 atoms): 691 s on 16 vCPUs (AMD EPYC).", "searches for saddles and their ends with a learned potential, and not DFT, 3 runs (143 atoms): 24 to 751 s each on one shared H100.", "turning groups about their bonds, with no energies: 2 s on 4 vCPUs (AMD EPYC).", "relaxations with a learned potential, and not DFT, 2 runs (141 to 143 atoms): 33 to 47 s each on one shared H100.", "checks of the proposed structures with the learned potential PET-MAD and D3(BJ), 2 runs (143 atoms): 95 to 630 s each on 8 vCPUs (AMD EPYC).", "r²SCAN+rVV10 relaxation in our DFT code, with the learned potential PET-MAD choosing the steps, 7 runs (138 to 143 atoms): 65 to 157 s each on 16 vCPUs (AMD EPYC, AMD EPYC 9755, Intel Xeon).", "r²SCAN+rVV10 single point in our DFT code, with a search for lower electronic states, 10 runs (138 to 143 atoms): 138 to 477 s each on 16 vCPUs (AMD EPYC, AMD EPYC 9755, Intel Xeon, Intel Xeon 6975P-C).", "r²SCAN+rVV10 relaxation of a molecule in our DFT code, with the learned potential PET-MAD choosing the steps, 2 runs (2 to 5 atoms): 14 to 19 s each on 8 vCPUs (AMD EPYC).", "r²SCAN+rVV10 single point of a molecule in our DFT code, with a search for lower electronic states, 2 runs (2 to 5 atoms): 18 to 27 s each on 8 vCPUs (AMD EPYC).", "r²SCAN+rVV10 search for saddles and their ends in our DFT code, with the learned potential PET-MAD choosing the steps (143 atoms): 2,699 s on 16 vCPUs (Intel Xeon).", "search for the lowest product with the learned potential PET-MAD and D3(BJ) (143 atoms): 738 s on 16 vCPUs (Intel Xeon).", "rev-vdW-DF2 single point in our DFT code, with a search for lower electronic states, 2 runs (138 to 141 atoms): 82 to 287 s each on 16 vCPUs (AMD EPYC, Intel Xeon).", "RPBE single point in our DFT code, with a search for lower electronic states, 2 runs (138 to 141 atoms): 62 to 77 s each on 16 vCPUs (AMD EPYC).", "HSE06-D3(BJ) single point in our DFT code, with a search for lower electronic states (141 atoms): 25 s on one H100.", "ωB97M-V single point in our DFT code, with a search for lower electronic states (141 atoms): 87 s on one H100.", "rev-vdW-DF2 single point of a molecule in our DFT code, with a search for lower electronic states, 2 runs (2 to 5 atoms): 16 to 17 s each on 8 vCPUs (AMD EPYC, AMD EPYC 9755).", "RPBE single point of a molecule in our DFT code, with a search for lower electronic states, 2 runs (2 to 5 atoms): 6 to 7 s each on 8 vCPUs (AMD EPYC, AMD EPYC 9755).", "HSE06-D3(BJ) single point of a molecule in our DFT code, with a search for lower electronic states, 2 runs (2 to 5 atoms): 18 to 30 s each on 8 vCPUs (AMD EPYC, Intel Xeon).", "ωB97M-V single point of a molecule in our DFT code, with a search for lower electronic states, 2 runs (2 to 5 atoms): 51 to 73 s each on 8 vCPUs (AMD EPYC, AMD EPYC 9755).", "HSE06-D3(BJ) single point in our DFT code, with a search for lower electronic states (138 atoms): 23 s on one H200.", "ωB97M-V single point in our DFT code, with a search for lower electronic states (138 atoms): 56 s on one H200.", "rev-vdW-DF2 single points on 5 structures in our DFT code, with a search for lower electronic states (143 atoms): 759 s on 16 vCPUs (AMD EPYC 9755).", "RPBE single points on 5 structures in our DFT code, with a search for lower electronic states (143 atoms): 562 s on 16 vCPUs (AMD EPYC 9755).", "HSE06-D3(BJ) single points on 5 structures in our DFT code, with a search for lower electronic states (143 atoms): 6,731 s on 16 vCPUs (AMD EPYC 9755).", "a run of our DFT code that needed more memory (141 atoms): 1,488 s on 16 vCPUs (Intel Xeon 6975P-C).", "ωB97M-V single points on 5 structures in our DFT code, with a search for lower electronic states (143 atoms): 341 s on one H100.", "r²SCAN+rVV10 force constants by finite differences in our DFT code, 6 runs (138 to 143 atoms): 604 to 2,212 s each on 16 vCPUs (AMD EPYC, AMD EPYC 9755, Intel Xeon).", "r²SCAN+rVV10 force constants by finite differences in our DFT code, 2 runs (2 to 5 atoms): 29 to 121 s each on 8 vCPUs (AMD EPYC, AMD EPYC 9755).", "search for paths from the adsorbed complex with the learned potential PET-MAD and D3(BJ) (143 atoms): 5,168 s on 8 vCPUs (AMD EPYC 9755)."]}